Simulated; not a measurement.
{"formula": "AgSbSe2", "space_group": "C2/c", "property": "spin–orbit splittings at the band edges", "method": {"name": "r²SCAN with spin–orbit coupling", "program": "dft", "known_error": "In our tests on 11 semiconductors with no atom heavier than tellurium, r²SCAN's split-off energies were typically 5% under the measured ones (in Carrier and Wei, arXiv:cond-mat/0403409), while its gaps are usually too narrow, and its spin splittings have had only one test against measurement (Sakano et al., arXiv:1205.3005)."}, "notes": ["The bands, and so the gap, were made self-consistent with spin–orbit coupling, with no atom moved.", "The crystal has an inversion, which with time reversal keeps every level twofold, so no band's spins are split.", "Coordinates of k are in the reciprocal axes of the conventional cell.", "The remaining notes are on the crystal's structure and ground state.", "r²SCAN+rVV10 puts Cu's and Ag's filled d levels too high, so such a compound's gap is typically 0.6 to 1.1 eV too narrow, and can close."], "structure": {"cell": {"a": 13.331, "b": 4.441, "c": 13.804, "beta": 97.76}, "sites": [["Ag", "4a", 0, 0, 0], ["Ag", "4e", 0, 0.5066, 0.25], ["Sb", "8f", 0.2424, 0, 0.3728], ["Se", "8f", 0.1061, 0.38, 0.9231], ["Se", "8f", 0.1373, 0.0937, 0.1948]], "relaxed_in": "r²SCAN+rVV10", "starting_structure": "a calculated one from the Open Quantum Materials Database"}, "values": {"r²SCAN_gap_without_the_coupling_eV": 1.01, "r²SCAN_gap_with_the_coupling_eV": 0.98, "valence_top_at": "near k = (0, 0.31, 0)", "conduction_bottom_at": "near k = (0.83, 0, 0)", "valence_spin_splitting_meV": 0, "valence_spin_splitting_coefficient_α_eV_Å": 0, "conduction_spin_splitting_meV": 0, "conduction_spin_splitting_coefficient_α_eV_Å": 0}, "measured": ["Measured on AgSbSe2 (Fm-3m): band gap 0.58 eV (298 K)."], "ground_state": {"method": "r²SCAN+rVV10", "program": "dft", "energy_above_hull_meV_per_atom": 0, "magnetic_order": "none"}, "notes_on_the_results": {"notes": ["Without the coupling, neither edge is a threefold level that lies clear of the other bands, so no split-off energy is given."]}, "run_times": {"this_property": ["r²SCAN single point (16 atoms, 24 k-points): 15 s on 4 vCPUs (AMD EPYC).", "r²SCAN single point (16 atoms, 108 k-points): 6 s on 16 vCPUs (AMD EPYC).", "r²SCAN single point with band energies, 2 runs (16 atoms, 24 k-points): 16 s (bands at 64 k-points) and 19 s (bands at 66 k-points) on 16 vCPUs (AMD EPYC).", "r²SCAN single point with band energies (16 atoms, 24 k-points, bands at 25 k-points): 33 s on 4 vCPUs (AMD EPYC).", "r²SCAN+SOC single point with band energies (16 atoms, 24 k-points, with a search for the band edges over many further k-points): 38 s on 16 vCPUs (AMD EPYC).", "Together these used 24 vCPU-minutes."]}}